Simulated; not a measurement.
{"formula": "Cs2TcI6", "space_group": "Fm-3m", "property": "refractive index and optical absorption", "method": {"name": "r²SCAN+rVV10 by independent particles, moved to HSE06's gap, without excitons, local fields, phonons or spin–orbit coupling", "program": "dft", "known_error": "We have no test on magnets, and in our tests on 54 other crystals with direct gaps over 1.2 eV, it missed the refractive index measured below the gap by 3% on average."}, "notes": ["In a magnet one shift for all transitions is crude, and those within an ion's own shell, which colour many such crystals, are missing. Its magnetic order, with its orbitals, has less symmetry than the given structure, and so adds to any difference between polarisations. Domains, or warmth, would average that part out. If p, d or f levels of I form a band edge, spin–orbit coupling mixes them, which can brighten a weak or forbidden transition, though not one that parity forbids, and can shrink the spread between polarisations.", "Spin–orbit coupling, which is left out, may change the gap and this spectrum.", "The onsets share the error of HSE06's gap. In our one test on a magnet of a 4d or 5d metal HSE06's gap was about 2 eV wider than the measured one, and in 44 magnetic insulators of 3d metals it missed by 0.7 eV on average.", "The remaining notes are on the crystal's structure and ground state.", "Without a U, the gap in r²SCAN+rVV10 of a compound with moments on an open d shell can be several times too narrow.", "With spin–orbit coupling a gap in r²SCAN+rVV10 is usually too narrow, so it needn't be nearer the real one than the gap without.", "r²SCAN+rVV10 can choose the wrong magnetic order, or give one to a crystal that really has none."], "caution": "Some of these results are doubtful; see the notes after them.", "values": {"refractive_index_at_long_wavelengths": 2.3, "electronic_permittivity": 5.3, "refractive_index_at_589_nm": 2.89, "abbe_number": null, "onset_of_direct_absorption_at_1_per_μm_eV": 2.11, "onset_above_band_gap_eV": 0.31, "onset_of_direct_absorption_at_10_per_μm_eV": 2.35, "direct_absorption_at_589_nm_per_μm": 0.89, "efficiency_of_an_ideal_solar_cell_0.5_μm_thick_by_direct_absorption_percent": 18.3}, "structure": {"cell": {"a": 11.39}, "sites": [["Cs", "8c", 0.25, 0.25, 0.25], ["Tc", "4a", 0, 0, 0], ["I", "24e", 0.241, 0, 0]], "relaxed_in": "r²SCAN+rVV10", "starting_structure": "a calculated one from the Materials Project"}, "ground_state": {"method": "r²SCAN+rVV10", "program": "dft", "energy_above_hull_meV_per_atom": 0, "magnetic_order": "antiferromagnetic"}, "notes_on_the_results": {"notes": ["Every transition is moved up by 0.70 eV, which makes the least direct gap 1.81 eV, as in HSE06. That is also its band gap, to within 0.02 eV.", "The transition across r²SCAN+rVV10's least direct gap is forbidden or nearly so: its Kane energy 2|p|²/m is under 0.01 eV. The first transition at that point whose mean Kane energy is 1 eV or more lies 1.08 eV higher.", "Direct absorption that is under 1 per μm, but can still matter in a thick piece, begins at the least direct gap of 1.81 eV.", "Some polarisation reaches 1 per μm at 2.10 eV, and at 2.18 eV all of them do, a spread of 0.08 eV.", "Up to 9 eV, the mean ε₂, smoothed by 0.1 eV, has 6 peaks, of which the lowest in energy and the most prominent are 5.9 at 2.5 eV, 5.5 at 3.1 eV, 4.0 at 4.9 eV and 5.7 at 7.4 eV.", "Light of 589 nm lies above the direct gap, so the index there is the real part of a complex one, which we haven't tested and which can change fast with the wavelength. The mean index doesn't rise from 656 nm to 486, where it is 2.64 and 2.37, so it has no Abbe number.", "Sunlight (AM1.5G) offers 19.6 mA/cm² above the band gap of 1.80 eV, of which a film 500 nm thick on a mirror, with no reflection at its front, absorbs 13.3. With only the radiative loss of a perfect absorber with that gap, a film's efficiency would be 18.3%.", "The order of its spins splits polarisations that the given structure makes alike, so the spread of the onsets is unsure, and the birefringence may owe something to that order.", "The remaining notes are on the crystal's structure and ground state.", "The ground state's band edges weren't searched for again with spin–orbit coupling, so its gap with that may be too wide."]}, "run_times": {"this_property": ["HSE06 single point with band energies (18 atoms, 18 k-points, bands at 4 k-points, spin-polarised): 86 s on 32 vCPUs (Intel Xeon).", "r²SCAN+rVV10 single point with independent-particle optics (18 atoms, 64 k-points, 268 bands, k·p interpolation between the k-points, spin-polarised): 98 s on 16 vCPUs (AMD EPYC).", "r²SCAN+rVV10 single point with independent-particle optics (18 atoms, 64 k-points, 1 k-point for the optics, 43 empty bands, spin-polarised): 42 s on 16 vCPUs (AMD EPYC).", "Together these used 83 vCPU-minutes."]}}